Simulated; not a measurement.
{"formula": "CsHoZnTe3", "space_group": "Cmcm", "property": "the gap and the moments in a hybrid functional", "method": {"name": "a hybrid functional, starting from the crystal as relaxed in r²SCAN+rVV10", "program": "dft", "settings": {"hybrid": "r2SCANh"}, "run_in": "r²SCANh", "as_run": ["The DFT code calculated the crystal as relaxed in r²SCAN+rVV10, with no atom moved, in r²SCANh, which has 10% exact exchange at every range, with the rest of exchange and correlation from r²SCAN."], "in_general": "Bands and any moments are made self-consistent in the hybrid from the ground state's magnetic order, with atoms held and without spin–orbit coupling. The less a crystal screens, the more exact exchange it needs. In our tests against 125 nonmagnetic solids' measured gaps, HSE06 was mostly nearer where PBE0 gave under 5 eV, which averaged 0.5 too wide. PBE0 was nearer above. Beyond 6.5 eV both fell short. The DFT code gives the levels and the moments, and our own scripts find the band edges among them.", "caveats": ["The 4f electrons of Ho are held in the core, so these bands lack their levels, some of which may really lie inside a gap.", "Spin–orbit coupling, which is left out, may narrow this gap. In our tests on 257 tellurides, pooled over methods from PBE and r²SCAN to hybrids and G₀W₀, it took 0.2 eV off the gap in the median, and up to 0.6.", "Our PAW files hold the 4f electrons of Ho in the core, as those of a trivalent ion, so its 4f moments and levels are left out unless a method treats that shell by name."]}, "notes": ["The DFT code calculated the crystal as relaxed in r²SCAN+rVV10, with no atom moved, in r²SCANh, which has 10% exact exchange at every range, with the rest of exchange and correlation from r²SCAN.", "The 4f electrons of Ho are held in the core, so these bands lack their levels, some of which may really lie inside a gap."], "structure": {"cell": {"a": 4.364, "b": 16.744, "c": 11.568}, "sites": [["Cs", "4c", 0, 0.2554, 0.25], ["Ho", "4a", 0, 0, 0], ["Zn", "4c", 0, 0.5402, 0.25], ["Te", "4c", 0, 0.9419, 0.25], ["Te", "8f", 0, 0.3775, 0.5562]], "relaxed_in": "r²SCAN+rVV10", "starting_structure": "a measured one from the Crystallography Open Database"}, "values": {"band_gap_by_r²SCANh_in_eV": 2.22}, "notes_on_the_results": {"notes": ["Band gap (r²SCANh): 2.22 eV, indirect, from Γ to the zone-boundary point k = (0, 1, 0). The least direct gap is 2.23 eV, at Γ. Spin–orbit coupling, which is left out, may narrow this gap. In our tests on 257 tellurides, pooled over methods from PBE and r²SCAN to hybrids and G₀W₀, it took 0.2 eV off the gap in the median, and up to 0.6. r²SCAN+rVV10's own gap is 1.70 eV, and direct. Here k is in the reciprocal axes of the conventional cell."]}, "run_times": {"this_calculation": ["r²SCANh single point with band energies (12 atoms, 24 k-points, bands at 3 k-points): 1.8 min on 16 vCPUs (AMD EPYC)."]}}